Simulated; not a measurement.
{"formula": "La4Rh2Ag", "space_group": "Cc", "property": "orbital make-up of the electronic states", "method": {"name": "r²SCAN, with Löwdin's projections of the states", "program": "our DFT code", "known_error": "In our tests on 61 crystals, our DFT code and VASP agreed within 0.05 eV on a centre and 1 point on a share nine times in ten, but another choice of orbitals often changes a share by 10 to 60% of itself, and typically moves a centre by 0.1 eV, or by 0.3 for an early metal's d and 0.7 for a metal's p."}, "notes": ["Our DFT code projects the states on free atoms' orbitals, made orthogonal by Löwdin's method, and our own script averages over energy, so counts and shares are approximate.", "A shell's centre is the mean energy of the middle 80% of its filled states, over all its element's atoms, and its marks are the means around their 10% and 90% points. Its count includes its share of the bonds, so a formally empty shell has one too.", "Energies are from the Fermi level, and states are counted down to −12 eV, or −17 for La 5d. A shell may have gaps between its marks, so its centre is a mean and needn't be a level. Weight in a distant band can pull a mark far out, and the centre too.", "Densities of states are of both spins, and are converged to about 5%, except beside narrow peaks and in dips. Those at the Fermi level are averaged over about 0.1 eV, so beside a steep edge they take in its tail.", "The rest of the states lies in shells that aren't named, such as most elements' outer s, or in no orbital, as between the atoms. Most metals' empty p shells aren't projected on, so their neighbours' counts and shares take in part of that weight.", "The d shell of La is wide enough to take in part of the neighbours' states, so its weight in the filled states and at the Fermi level can be too high.", "The f shell of La is empty in the free atom, so its count is mixed in from other states, and its weight in the filled states and at the Fermi level depends much on the projection."], "structure": {"cell": {"a": 8.772, "b": 14.867, "c": 7.339, "beta": 126.68}, "sites": [["La", "4a", 0, 0.0201, 0], ["La", "4a", 0.0147, 0.4335, 0.3707], ["La", "4a", 0.079, 0.2237, 0.666], ["La", "4a", 0.2679, 0.2153, 0.3372], ["Rh", "4a", 0.3081, 0.0954, 0.033], ["Rh", "4a", 0.4049, 0.3394, 0.7225], ["Ag", "4a", 0.174, 0.3792, 0.0011]], "relaxed_in": "r²SCAN", "starting_structure": "a calculated one from the Alexandria database"}, "values": {"filled_shells": {"La 5d": {"electrons_per_atom": 2.2, "centre_eV": -1.86, "lower_mark_eV": -3.6, "upper_mark_eV": -0.2}, "La 4f": {"electrons_per_atom": 0.2, "centre_eV": -1.93, "lower_mark_eV": -3.3, "upper_mark_eV": -0.2}, "Rh 4d": {"electrons_per_atom": 8.3, "centre_eV": -2.55, "lower_mark_eV": -3.1, "upper_mark_eV": -1.9}, "Ag 4d": {"electrons_per_atom": 9.7, "centre_eV": -5.28, "lower_mark_eV": -5.4, "upper_mark_eV": -5.1}}, "states_at_the_fermi_level_per_eV_per_atom": 0.83, "mean_states_per_eV_per_atom_in_ranges_from_the_fermi_level": {"−1.5 to 0 eV": 0.54, "−0.3 to 0 eV": 0.74, "0 to 0.3 eV": 0.88, "0 to 1.5 eV": 1.09}, "shares_at_the_fermi_level_percent": {"La 5d": 67, "Rh 4d": 9, "La 4f": 7, "Ag 4d": 1, "the rest": 17}, "states_at_the_fermi_level_per_eV_per_atom_of_its_element": {"La 5d": 0.98, "La 4f": 0.095, "Rh 4d": 0.25, "Ag 4d": 0.044}}, "ground_state": {"method": "r²SCAN", "program": "our DFT code", "energy_above_hull_meV_per_atom": 27, "magnetic_order": "none"}, "notes_on_the_results": {"notes": ["Within 1.5 eV of the Fermi level the density of states, per eV and atom and averaged over about 0.1 eV, is highest (1.77) at the upper end of that range. Within 1.5 eV of the Fermi level it is lowest (0.14) at −1.20 eV."]}, "run_times": {"this_property": ["Our DFT code, r²SCAN single point with density of states (14 atoms, 6×6×6 k-mesh, 11×11×11 k-mesh for the density of states): 5.3 min on 16 vCPUs (AMD EPYC)."]}}